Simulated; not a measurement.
{"material": "amorphous B₀.₈Hf₀.₂O₁.₆ on GaN", "family": "amorphous insulators on GaN and silicon carbide", "design": {"channel": "GaN", "host": "B", "guest": "Hf", "share": 0.2, "nitrogen": 0}, "what": "one cell of amorphous B₀.₈Hf₀.₂O₁.₆", "formula": "Hf9B36O72", "method": "Quenched from the melt with the learned potential PET-MAD, which also gave the vibrations, and relaxed with its cell in r²SCAN (our DFT code). The gap with vibrations is from one snapshot, so its difference from the gap at rest is noisy. A gap is at Γ. It passes over one filled level for every 20 anions, and up to as many empty ones that are spread over fewer than ten atoms. The optical permittivity is from r²SCAN in VASP.", "check_against_measurements": {"summary": "Barriers for holes were compared with 18 photoemission values from three groups, mostly of simple oxides on GaN. A change of insulator within one group's values was 0.63 eV off, against 1.03 eV for predicting no change, but among the metal oxides alone it was hardly better than predicting no change. Barriers for electrons failed the same check (1.6 eV off, no better than no change), and oxynitrides, the interface's own dipole and the other properties are unchecked.", "properties": {"barrier for holes": {"bar": "missed, with an error in a change of 0.63 eV, where 0.5 was allowed and predicting no change gives 1.03", "least_change_taken_as_resolved": "0.65 eV"}}, "failed": {"barrier for electrons": "an error in a change of 1.63 eV, against a bar of 0.50 and 1.60 for predicting no change"}}, "known_limit": "Against 12 measured cases on GaN and SiC, ten of this method's conduction edges were within about 0.8 eV, as often high as low. MgO's was about 3 eV too low, and that of an oxide of Al and Ti 1.5 eV too high. So a change in the barrier for electrons between insulators was no better than predicting none.", "caveats": ["By our own rule, a cell is partly crystallised if its cations' strongest Bragg peak is over half a perfect crystal's. Glassy ones have 0.15 to 0.4 of it, and some lie between.", "The hybrid's gaps of these glasses can miss those of real films by about 2 eV either way. Silica's is 9.9 eV against a measured 8.9 (Afanas'ev and Stesmans, 2000), and MgO's barriers on GaN are 2.3 eV for holes and 0.1 for electrons, against a measured 1.2 and 2.8 (Supardan and colleagues, 2019)."], "quench_ps": 13.8, "partly_crystallised": false, "density_g_cm3": 3.233, "optical_permittivity_zz": 2.394, "gap_ev": {"r2scan": 5.728, "hse06": 6.871, "dielectric_dependent_pbe0": 9.388, "dielectric_dependent_pbe0_with_vibrations": 9.142}, "cations": {"B": {"anions_around": 3.083, "median_bond_angstrom": 1.375}, "Hf": {"anions_around": 6.111, "median_bond_angstrom": 2.074}}, "largest_force_left_ev_angstrom": 0.024, "structure_from_learned_potential": {"lattice_angstrom": [[11.747, 0.0, 0.0], [0.0, 11.747, 0.0], [0.0, 0.0, 11.747]], "sites_fractional": [["B", 0.952, 0.078, 0.6679], ["O", 0.1965, 0.3071, 0.0155], ["B", 0.7958, 0.6218, 0.8185], ["O", 0.856, 0.5121, 0.4137], ["O", 0.6583, 0.8563, 0.8838], ["O", 0.1782, 0.7193, 0.4062], ["O", 0.9476, 0.3157, 0.087], ["B", 0.2623, 0.1297, 0.2408], ["O", 0.6582, 0.46, 0.0872], ["B", 0.1895, 0.7999, 0.5119], ["O", 0.066, 0.542, 0.7314], ["O", 0.4707, 0.4063, 0.52], ["O", 0.4673, 0.3602, 0.905], ["O", 0.6527, 0.7157, 0.022], ["B", 0.1936, 0.2823, 0.1284], ["O", 0.9207, 0.1505, 0.9711], ["O", 0.8604, 0.3299, 0.904], ["O", 0.5323, 0.6976, 0.8589], ["O", 0.3869, 0.7997, 0.6431], ["O", 0.1004, 0.8043, 0.1962], ["O", 0.3555, 0.8314, 0.2461], ["O", 0.2438, 0.8592, 0.7779], ["O", 0.9242, 0.8883, 0.25], ["O", 0.5992, 0.2138, 0.9152], ["O", 0.6699, 0.3069, 0.2275], ["B", 0.8645, 0.4403, 0.5076], ["Hf", 0.5358, 0.1968, 0.257], ["O", 0.3722, 0.1628, 0.2336], ["B", 0.4501, 0.8523, 0.1855], ["B", 0.8732, 0.0934, 0.4732], ["Hf", 0.2116, 0.8774, 0.3104], ["O", 0.4385, 0.8801, 0.0734], ["B", 0.3757, 0.4267, 0.9296], ["O", 0.8022, 0.5063, 0.8325], ["O", 0.2189, 0.3886, 0.1807], ["O", 0.2097, 0.6133, 0.2337], ["B", 0.9834, 0.8149, 0.1861], ["B", 0.5315, 0.2907, 0.9686], ["O", 0.2982, 0.8636, 0.4783], ["O", 0.7706, 0.6069, 0.2548], ["O", 0.9548, 0.4601, 0.5827], ["B", 0.9059, 0.0858, 0.8733], ["B", 0.0308, 0.969, 0.5137], ["O", 0.8432, 0.701, 0.884], ["B", 0.7661, 0.5617, 0.3611], ["O", 0.2273, 0.0384, 0.3023], ["O", 0.3939, 0.9432, 0.8888], ["O", 0.938, 0.7371, 0.1112], ["B", 0.2256, 0.4218, 0.0506], ["O", 0.5579, 0.8382, 0.2327], ["B", 0.8117, 0.9061, 0.2187], ["O", 0.8694, 0.12, 0.5939], ["O", 0.4846, 0.9326, 0.5247], ["B", 0.5269, 0.3993, 0.6267], ["B", 0.6246, 0.9301, 0.7961], ["B", 0.6231, 0.9314, 0.2651], ["B", 0.8558, 0.4454, 0.9142], ["B", 0.6309, 0.3595, 0.1355], ["B", 0.2278, 0.628, 0.3526], ["O", 0.7319, 0.6538, 0.7216], ["O", 0.3043, 0.4609, 0.8476], ["B", 0.1172, 0.8294, 0.9565], ["B", 0.9803, 0.5497, 0.6512], ["B", 0.6519, 0.651, 0.4993], ["O", 0.5233, 0.0485, 0.0009], ["O", 0.5976, 0.8913, 0.6909], ["O", 0.1265, 0.7088, 0.9544], ["O", 0.5067, 0.4897, 0.6968], ["O", 0.1555, 0.5109, 0.0088], ["O", 0.2174, 0.8901, 0.9713], ["O", 0.7841, 0.9145, 0.1078], ["O", 0.7933, 0.3538, 0.5256], ["O", 0.1857, 0.7551, 0.6169], ["O", 0.1028, 0.8868, 0.47], ["O", 0.6582, 0.5719, 0.4137], ["O", 0.6171, 0.0431, 0.8193], ["O", 0.7315, 0.91, 0.3022], ["B", 0.9489, 0.4326, 0.0956], ["O", 0.5354, 0.2961, 0.0882], ["Hf", 0.3572, 0.4895, 0.2443], ["Hf", 0.85, 0.8493, 0.9661], ["Hf", 0.0788, 0.6279, 0.1165], ["O", 0.5552, 0.6764, 0.5528], ["O", 0.177, 0.1841, 0.1821], ["Hf", 0.1837, 0.5789, 0.8408], ["Hf", 0.6957, 0.2147, 0.5461], ["O", 0.757, 0.7004, 0.5285], ["O", 0.3066, 0.6647, 0.7554], ["O", 0.5954, 0.3105, 0.647], ["O", 0.3036, 0.5531, 0.3934], ["O", 0.9057, 0.498, 0.006], ["O", 0.842, 0.9906, 0.8742], ["O", 0.9588, 0.1199, 0.7748], ["O", 0.0168, 0.8802, 0.9559], ["O", 0.6283, 0.061, 0.5817], ["B", 0.4927, 0.343, 0.4286], ["B", 0.8034, 0.6695, 0.6295], ["O", 0.5819, 0.0387, 0.2599], ["O", 0.9609, 0.0242, 0.4386], ["Hf", 0.4853, 0.6528, 0.7037], ["O", 0.5606, 0.2447, 0.4267], ["B", 0.6099, 0.7528, 0.9209], ["O", 0.0284, 0.9985, 0.6272], ["B", 0.9113, 0.264, 0.9872], ["B", 0.5811, 0.0999, 0.9124], ["B", 0.4511, 0.9573, 0.9897], ["B", 0.5721, 0.9651, 0.5987], ["O", 0.4809, 0.5907, 0.2021], ["O", 0.7896, 0.1398, 0.4149], ["O", 0.9986, 0.4938, 0.1786], ["O", 0.3474, 0.4523, 0.0434], ["B", 0.2741, 0.7733, 0.6983], ["Hf", 0.6379, 0.613, 0.1533], ["O", 0.4474, 0.3648, 0.3217], ["B", 0.3937, 0.8658, 0.5467], ["B", 0.2865, 0.8958, 0.878], ["O", 0.9175, 0.6497, 0.6448]]}, "structure_after_r2scan": {"lattice_angstrom": [[11.547, -0.225, -0.52], [-0.225, 11.536, -0.198], [-0.52, -0.198, 12.167]], "sites_fractional": [["B", 0.9601, 0.0642, 0.6586], ["O", 0.1898, 0.3103, 0.0002], ["B", 0.7781, 0.611, 0.8145], ["O", 0.8474, 0.5288, 0.4339], ["O", 0.6475, 0.8565, 0.9009], ["O", 0.179, 0.7177, 0.3988], ["O", 0.9394, 0.3067, 0.0655], ["B", 0.2633, 0.1273, 0.219], ["O", 0.6655, 0.4766, 0.1183], ["B", 0.1901, 0.8014, 0.5019], ["O", 0.0611, 0.5746, 0.7536], ["O", 0.4701, 0.3889, 0.5165], ["O", 0.4927, 0.401, 0.9353], ["O", 0.6439, 0.7138, 0.0283], ["B", 0.189, 0.2784, 0.107], ["O", 0.9161, 0.1369, 0.949], ["O", 0.8575, 0.3159, 0.8788], ["O", 0.5271, 0.6854, 0.8554], ["O", 0.3859, 0.8046, 0.6566], ["O", 0.1101, 0.8052, 0.1944], ["O", 0.365, 0.8442, 0.2501], ["O", 0.2455, 0.7883, 0.7984], ["O", 0.941, 0.8971, 0.2414], ["O", 0.5673, 0.2196, 0.9128], ["O", 0.6762, 0.3223, 0.2515], ["B", 0.8607, 0.454, 0.5204], ["Hf", 0.544, 0.197, 0.2529], ["O", 0.3767, 0.1574, 0.2143], ["B", 0.4512, 0.8553, 0.184], ["B", 0.8784, 0.096, 0.4685], ["Hf", 0.2237, 0.8842, 0.315], ["O", 0.427, 0.8811, 0.0761], ["B", 0.397, 0.4601, 0.9562], ["O", 0.7945, 0.4941, 0.8126], ["O", 0.2127, 0.385, 0.1681], ["O", 0.2136, 0.6129, 0.2315], ["B", 0.991, 0.8175, 0.181], ["B", 0.5357, 0.305, 0.9808], ["O", 0.3056, 0.863, 0.4831], ["O", 0.7648, 0.6384, 0.2857], ["O", 0.9507, 0.4812, 0.6019], ["B", 0.9018, 0.0628, 0.8565], ["B", 0.0351, 0.9682, 0.5033], ["O", 0.8207, 0.69, 0.8903], ["B", 0.7566, 0.58, 0.3801], ["O", 0.2276, 0.046, 0.2896], ["O", 0.3941, 0.9205, 0.8881], ["O", 0.9346, 0.7359, 0.1082], ["B", 0.2252, 0.4252, 0.0449], ["O", 0.5667, 0.8324, 0.2227], ["B", 0.8252, 0.9161, 0.2113], ["O", 0.8866, 0.1236, 0.5858], ["O", 0.4958, 0.9269, 0.5439], ["B", 0.5289, 0.3793, 0.6226], ["B", 0.6273, 0.9303, 0.8121], ["B", 0.6366, 0.9319, 0.2568], ["B", 0.8523, 0.4336, 0.8919], ["B", 0.6421, 0.3726, 0.1584], ["B", 0.2316, 0.6276, 0.3486], ["O", 0.71, 0.6463, 0.7199], ["O", 0.339, 0.5179, 0.8779], ["B", 0.1089, 0.8443, 0.9612], ["B", 0.9716, 0.5748, 0.6714], ["B", 0.6306, 0.6524, 0.5054], ["O", 0.5168, 0.0491, 0.0048], ["O", 0.6156, 0.8885, 0.7069], ["O", 0.127, 0.7244, 0.9672], ["O", 0.5076, 0.4643, 0.6969], ["O", 0.1628, 0.5209, 0.0036], ["O", 0.2051, 0.9137, 0.9437], ["O", 0.7879, 0.9257, 0.1042], ["O", 0.7941, 0.3582, 0.528], ["O", 0.1805, 0.7621, 0.6044], ["O", 0.1081, 0.8912, 0.4581], ["O", 0.6451, 0.576, 0.4202], ["O", 0.6064, 0.0438, 0.8338], ["O", 0.7498, 0.9157, 0.2912], ["B", 0.9445, 0.426, 0.0754], ["O", 0.5556, 0.2939, 0.0949], ["Hf", 0.3578, 0.4875, 0.2479], ["Hf", 0.8387, 0.8439, 0.9707], ["Hf", 0.0806, 0.6289, 0.1098], ["O", 0.5315, 0.6626, 0.5534], ["O", 0.1777, 0.1742, 0.1507], ["Hf", 0.1995, 0.6135, 0.8486], ["Hf", 0.7052, 0.2093, 0.5455], ["O", 0.7342, 0.7161, 0.544], ["O", 0.3019, 0.6283, 0.7048], ["O", 0.6012, 0.2927, 0.6409], ["O", 0.3089, 0.5539, 0.3911], ["O", 0.9039, 0.4896, 0.9857], ["O", 0.8319, 0.9663, 0.8568], ["O", 0.9619, 0.0885, 0.7675], ["O", 0.008, 0.89, 0.9747], ["O", 0.6573, 0.0516, 0.597], ["B", 0.4933, 0.3306, 0.4252], ["B", 0.7833, 0.6802, 0.6413], ["O", 0.5886, 0.0361, 0.2533], ["O", 0.9642, 0.0286, 0.4325], ["Hf", 0.481, 0.6279, 0.701], ["O", 0.5617, 0.2326, 0.4225], ["B", 0.6014, 0.7463, 0.9266], ["O", 0.0336, 0.986, 0.6157], ["B", 0.9063, 0.252, 0.9638], ["B", 0.5646, 0.1025, 0.9181], ["B", 0.4471, 0.9509, 0.9918], ["B", 0.5925, 0.959, 0.6163], ["O", 0.4791, 0.5961, 0.2101], ["O", 0.7871, 0.1377, 0.4132], ["O", 0.9958, 0.4914, 0.1608], ["O", 0.352, 0.4507, 0.0588], ["B", 0.2763, 0.747, 0.6812], ["Hf", 0.6342, 0.6359, 0.1705], ["O", 0.449, 0.3592, 0.3204], ["B", 0.3996, 0.8635, 0.5618], ["B", 0.2825, 0.876, 0.8751], ["O", 0.9004, 0.6693, 0.6658]]}, "run_times": ["r²SCAN and HSE06 on the channel's crystal in our DFT code (4 atoms): 11 s on 16 vCPUs (Intel Xeon).", "melt, quench and vibrations of the glass with PET-MAD, 6 runs (117 atoms): 2,475 to 3,810 s each on 4 vCPUs (AMD EPYC).", "r²SCAN relaxation of the glass in our DFT code, 6 runs (117 atoms): 193 to 796 s each on 16 vCPUs (AMD EPYC).", "levels of the glass in our DFT code, once with HSE06 and twice with dielectric-dependent PBE0, 6 runs (117 atoms): 282 to 565 s each on 16 vCPUs (AMD EPYC, Intel Xeon).", "melt and quench of the insulator on the channel with PET-MAD, 10 runs (307 atoms): 824 to 2,450 s each on 16 vCPUs (AMD EPYC, Intel Xeon).", "r²SCAN relaxation of the stack in our DFT code, 10 runs (397 atoms): 597 to 1,536 s each on 16 vCPUs (Intel Xeon)."]}